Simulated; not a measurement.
{"formula": "Ta5Nb2Co6", "space_group": "R-3m", "property": "plasma frequency and Fermi velocity", "method": {"name": "r²SCAN", "program": "The DFT code and BoltzTraP2 26.3.1", "known_error": "In our tests on 28 metals, its plasma frequencies missed the measured ones by 13% in the median and were mostly too high, most of all in the magnets Fe and FeSn, at 1.7 and 2.6 times the measured."}, "notes": ["BoltzTraP2 interpolated the bands from 2341 irreducible k-points. The sums over the Fermi surface are at 300 K, without spin–orbit coupling, averaged over magnetic domains. The plasma frequency is Drude's, unscreened. All electrons are taken to have one mean free path λ, which isn't calculated. Correlations that make electrons heavier are left out.", "These are the figures of the magnetic order that is given, and can change much with that order.", "The remaining notes are on the crystal's structure and ground state.", "r²SCAN puts the magnetic metals Cr, Fe and Co too low in energy beside many of their compounds, so one that has been made can seem unstable, most of all where that element is among its competing phases.", "r²SCAN can give a metal moments that are too large, or that the real one lacks, and can choose the wrong order."], "caution": "The crystal's structure or ground state is in some doubt; see the notes after the results.", "values": {"plasma_frequency_eV": 2.08, "rms_fermi_velocity_1e5_m_per_s": 1.6, "resistivity_times_mean_free_path_1e-16_ohm_m2": 20.2, "lowest_plasma_frequency_eV": 1.61, "highest_plasma_frequency_eV": 2.27, "resistivity_times_mean_free_path_along_best_axis_1e-16_ohm_m2": 17.1, "resistivity_times_mean_free_path_along_worst_axis_1e-16_ohm_m2": 31.5}, "structure": {"cell": {"a": 4.943, "c": 26.271}, "sites": [["Ta", "3a", 0, 0, 0], ["Ta", "6c", 0, 0, 0.1659], ["Ta", "6c", 0, 0, 0.4498], ["Nb", "6c", 0, 0, 0.3455], ["Co", "18h", 0.163, 0.837, 0.7458]], "relaxed_in": "r²SCAN", "starting_structure": "a calculated one from the Open Quantum Materials Database"}, "ground_state": {"method": "r²SCAN", "program": "dft", "energy_above_hull_meV_per_atom": 40, "magnetic_order": "antiferromagnetic", "kind_of_order_is_decided_in_this_method": false}, "notes_on_the_results": {"notes": ["The plasma frequency is 2.27 eV in the ab plane and 1.61 along c, with a root mean square of 2.08. On their own k-mesh, these sums have 0.92 states per eV and atom at the Fermi level.", "The resistivity times λ is 17.1 × 10⁻¹⁶ Ω m² in the ab plane and 31.5 along c, with a harmonic mean of 20.2.", "The remaining notes are on the crystal's structure and ground state.", "The magnetic order is undecided, since the lowest states are too close to rank with confidence.", "In its magnetic order, a distortion strains the crystal by up to 1.3% and shifts atoms by up to 0.01 Å, which is averaged out in the structure that is given."]}, "run_times": {"this_property": ["r²SCAN single point with band energies, 13 runs (13 atoms, 500 k-points, spin-polarised): from 66 s (bands at 113 k-points) to 4.5 min (bands at 430 k-points) on 16 vCPUs, summing to 26 min.", "BoltzTraP2, band interpolation and Boltzmann transport, 4 runs (13 atoms, 18 bands): from 4 s (113 irreducible k-points) to 36 s (2,341 irreducible k-points) on 4 vCPUs (AMD EPYC), summing to 53 s.", "Together these used 7.0 vCPU-hours."]}}